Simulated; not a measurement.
{"material": "Ta2Co", "space_group": "I4/mcm (140)", "method": "Plane-wave PAW DFT in our DFT code, on a perfect, fully ordered crystal, which may really be disordered, or stable only at another pressure or temperature. The main method, r²SCAN, relaxed it at 0 K within its space group, and searched its primitive cell for a lower electronic or magnetic state. Its Fermi surface is in r²SCAN, PBEsol, LAK (the meta-GGA of Lebeda, Aschebrock and Kümmel), HSE06 and r²SCAN with spin–orbit coupling, all from that structure and any moments, with no further search. Spin–orbit coupling is left out unless it's named. The interpolated bands were cut into sheets at a row of energies, for a thermal mean at 295 K, and Chambers's formula was summed over the electrons' semiclassical orbits on them, without magnetic breakdown. Except in any section on phonons, the scattering isn't calculated. Every state is assumed to have either the same mean free path λ or the same relaxation time, whose size then cancels from the weak-field Hall coefficient. In r²SCAN, PBEsol, LAK, HSE06 and r²SCAN with spin–orbit coupling the sheets are the program's coarser ones, since the run with the usual ones failed. The Hall tensors for assumed scattering in r²SCAN, PBEsol, LAK, HSE06 and r²SCAN with spin–orbit coupling, at 295 K, and any bands' parts of them, come instead from further runs, in which our own code summed the weak-field limit of Chambers's formula over the sheets' triangles, with no orbits. Those sheets were cut at the usual accuracy, though in r²SCAN, PBEsol, LAK and HSE06 without the program's optional refinement.", "definitions": "The Hall tensor R is that of E = (R B) × J, and is negative for electrons. Its mean is a third of its trace. The Hall density is 1/|eR|, from that mean, and counts the carriers only for a single round pocket. ρλ is the resistivity times an equal path, and its mean is that of the mean conductivity. The Hall mobility is the size of the mean R over the mean resistivity, so in an anisotropic metal it mixes directions. It's left out where the anisotropy is extreme, or puts it above the mobility for every choice of axes. The ballistic conductance is per area of the named plane. x lies along a, y in the plane of a and b, and z at right angles to both.", "tests": "Our tests, as shares of a Hall tensor's largest component (or of 0.5e-10 m³/C, if that is more), for assumed scattering: in the main method, finer meshes and sheets moved about 4,000 metals' tensors at 0 K by a median 0.3%, about one in 100 by over 10%, and the worst by 56%. Our own sum over the triangles stands in for the orbits where the usual sheets failed, where ρλ differs over tenfold between directions, or where the tensors at 0 and 295 K lie very far apart. In PBEsol, VASP with BoltzTraP2 repeated 131 cells of up to 8 atoms within a median 2.5% for equal paths and 5% for equal times, though a tenth were over about 20% off, and the worst 73%. The finer settings moved the mean transverse magnetoresistance at 100 T nm by a median 0.3% of itself and up to 20%, where it's over 0.001%. HSE06's k-mesh is twice as coarse as the others', and neither it nor the phonons' meshes were tested.", "lab_check": "Our Hall coefficients missed their lab check, which was fixed beforehand for equal paths. In 15 nonmagnetic compounds at room temperature, two of them silicides and none an aluminide, the main method's differed from the measured ones by a median 59%, with one sign wrong, and 5 of 14 elements' signs were wrong too. For equal times the compounds' differed by 57%, with no sign wrong. With the phonons' own scattering they differed by 39%, with no sign wrong, in the 14 that gave a value. Most of the measurements are of films or were read off figures, and three doubtful ones were left out. Other studies of three of our worst misses, which we looked for only afterwards, differ from those used by up to tenfold and lie nearer to ours, so these figures may overstate our errors up to twofold.", "series": ["Crystals in I4/mcm with 4 Ta and 2 X in the primitive cell: Hall coefficients"], "doubts": ["Some of these results are doubtful; see the notes after them."], "with_the_phonons'_scattering": {"method": "The linearised Boltzmann equation was solved at 295 K, at each functional's own 0 K lattice and without spin–orbit coupling, with harmonic phonons and their couplings from density-functional perturbation theory. It leaves out thermal expansion, anharmonicity, defects and all other scattering. The mean free path is ρλ over the resistivity, averaged over three axes.", "by_method": {"r²SCAN": {"Hall_coefficient_1e-10_m3_C": {"field along a": 2.66, "field along c": -1.64, "mean": 1.23}, "resistivity_uohm_cm": {"along a": 46.5, "along c": 49.2, "mean": 47.4}, "mean_free_path_nm": 2.61, "Hall_mobility_cm2_V_s": 2.6, "cell_lengths_A": [6.08, 6.08, 4.967]}}, "the_resistivity's_lab_check": "This method missed its lab check. At room temperature the main method differed from the measured phonon-limited resistivities of 10 compounds by a factor of 1.6 on average (7 too low). Studies of one compound can differ by 70%. It differed from 16 less certain values, most of which include defects' resistance, by a factor of 1.9 on average (15 too low)."}, "Hall_coefficient_at_295_K_for_assumed_scattering_1e-10_m3_C": {"r²SCAN": {"equal_mean_free_paths": {"field along a": 1.75, "field along c": -2.22, "mean": 0.424}, "equal_relaxation_times": {"field along a": 2.73, "field along c": -1.86, "mean": 1.2}}, "PBEsol": {"equal_mean_free_paths": {"field along a": 1.66, "field along c": -1.56, "mean": 0.584}, "equal_relaxation_times": {"field along a": 2.94, "field along c": -1.13, "mean": 1.59}}, "LAK": {"equal_mean_free_paths": {"field along a": 1.42, "field along c": -3.11, "mean": -0.092}, "equal_relaxation_times": {"field along a": 2.28, "field along c": -2.3, "mean": 0.752}}, "HSE06": {"equal_mean_free_paths": {"field along a": 2.13, "field along c": -1.07, "mean": 1.06}, "equal_relaxation_times": {"field along a": 3.18, "field along c": -0.936, "mean": 1.81}}, "r²SCAN with spin–orbit coupling": {"equal_mean_free_paths": {"field along a": 2.43, "field along c": -2.12, "mean": 0.914}, "equal_relaxation_times": {"field along a": 3.99, "field along c": -2.07, "mean": 1.97}}}, "its_mean_for_equal_paths": {"sign": "The methods disagree on its sign.", "range_across_methods_1e-10_m3_C": 1.15, "as_percent_of_their_mean_size": 190.0, "equal_times_give_the_opposite_sign_in": ["LAK"]}, "from_that_mean": {"r²SCAN": {"sign": "as of holes", "Hall_density_1e22_per_cm3": 14.7, "Hall_density_per_atom": 2.25, "Hall_mobility_for_each_nm_of_path_cm2_V_s": 0.342}, "PBEsol": {"sign": "as of holes", "Hall_density_1e22_per_cm3": 10.7, "Hall_density_per_atom": 1.64, "Hall_mobility_for_each_nm_of_path_cm2_V_s": 0.471}, "HSE06": {"sign": "as of holes", "Hall_density_1e22_per_cm3": 5.87, "Hall_density_per_atom": 0.898, "Hall_mobility_for_each_nm_of_path_cm2_V_s": 0.831}, "r²SCAN with spin–orbit coupling": {"sign": "as of holes", "Hall_density_1e22_per_cm3": 6.83, "Hall_density_per_atom": 1.04, "Hall_mobility_for_each_nm_of_path_cm2_V_s": 0.685}}, "by_band_in_r²SCAN_for_equal_paths": {"about": "The bands near the Fermi level, upwards in energy, but for those with next to no part. Two that a screw axis sticks together on a face of the zone count as one.", "bands": [{"percent_of_the_conductivity": 0.1, "part_of_the_mean_Hall_coefficient_1e-10_m3_C": 0.035}, {"percent_of_the_conductivity": 52.5, "part_of_the_mean_Hall_coefficient_1e-10_m3_C": 2.69}, {"percent_of_the_conductivity": 47.1, "part_of_the_mean_Hall_coefficient_1e-10_m3_C": -2.19}, {"percent_of_the_conductivity": 0.4, "part_of_the_mean_Hall_coefficient_1e-10_m3_C": -0.112}]}, "magnetoresistance": {"about": "The rise of the resistivity in a field, in % and to no finer than 0.001, for equal paths. It depends only on the field times the path. A mean is over fields and currents along x, y and z. These values have no lab check.", "transverse_mean": {"r²SCAN": {"100 T nm": 1.9, "1000 T nm": 48.0}, "PBEsol": {"100 T nm": 1.9, "1000 T nm": 47.0}, "LAK": {"100 T nm": 2.2, "1000 T nm": 50.0}, "HSE06": {"100 T nm": 2.3, "1000 T nm": 55.0}, "r²SCAN with spin–orbit coupling": {"100 T nm": 1.6, "1000 T nm": 47.0}}, "longitudinal_mean": {"r²SCAN": {"100 T nm": 1.1, "1000 T nm": 25.0}, "PBEsol": {"100 T nm": 1.1, "1000 T nm": 25.0}, "LAK": {"100 T nm": 1.1, "1000 T nm": 23.0}, "HSE06": {"100 T nm": 1.2, "1000 T nm": 25.0}, "r²SCAN with spin–orbit coupling": {"100 T nm": 0.82, "1000 T nm": 21.0}}, "in_r²SCAN_at_100_T_nm": {"field along x": {"current along x": 1.3, "current along y": 2.5, "current along z": 1.6}, "field along y": {"current along x": 2.5, "current along y": 1.3, "current along z": 1.6}, "field along z": {"current along x": 1.7, "current along y": 1.7, "current along z": 0.69}}}, "Fermi_surface": {"r²SCAN": {"rho_lambda_1e-16_ohm_m2": {"along a": 12.3, "along c": 12.5, "mean": 12.4}, "mean_speed_1e5_m_s": 3.38, "ballistic_conductance_1e15_S_m2": {"(001)": 0.587, "(100)": 0.592, "(110)": 0.597, "(101)": 0.602, "(111)": 0.616}}, "PBEsol": {"rho_lambda_1e-16_ohm_m2": {"along a": 12.4, "along c": 12.3, "mean": 12.4}, "mean_speed_1e5_m_s": 3.37, "ballistic_conductance_1e15_S_m2": {"(001)": 0.599, "(100)": 0.593, "(110)": 0.593, "(101)": 0.604, "(111)": 0.616}}, "LAK": {"rho_lambda_1e-16_ohm_m2": {"along a": 11.9, "along c": 12.6, "mean": 12.1}, "mean_speed_1e5_m_s": 3.21, "ballistic_conductance_1e15_S_m2": {"(001)": 0.588, "(100)": 0.612, "(110)": 0.621, "(101)": 0.617, "(111)": 0.629}}, "HSE06": {"rho_lambda_1e-16_ohm_m2": {"along a": 12.6, "along c": 13.3, "mean": 12.8}, "mean_speed_1e5_m_s": 3.84, "ballistic_conductance_1e15_S_m2": {"(001)": 0.559, "(100)": 0.576, "(110)": 0.587, "(101)": 0.58, "(111)": 0.596}}, "r²SCAN with spin–orbit coupling": {"rho_lambda_1e-16_ohm_m2": {"along a": 13.3, "along c": 13.5, "mean": 13.4}, "mean_speed_1e5_m_s": 2.97, "ballistic_conductance_1e15_S_m2": {"(001)": 0.538, "(100)": 0.545, "(110)": 0.558, "(101)": 0.561, "(111)": 0.573}}}, "at_0_K": {"Hall_coefficient_1e-10_m3_C": {"r²SCAN": {"equal_mean_free_paths": {"field along a": 1.78, "field along c": -2.04, "mean": 0.505}, "equal_relaxation_times": {"field along a": 2.7, "field along c": -1.81, "mean": 1.2}}}, "largest_change_of_a_component_with_finer_meshes_and_sheets_in_r²SCAN": {"equal_mean_free_paths": {"1e-10_m3_C": 0.003, "percent_of_the_largest_component": 0.2}, "equal_relaxation_times": {"1e-10_m3_C": 0.005, "percent_of_the_largest_component": 0.2}}}, "copper_calculated_likewise": {"Hall_coefficient_at_295_K_1e-10_m3_C": {"with_the_phonons'_scattering": {"r²SCAN": -0.399, "PBEsol": -0.389, "RPBE": -0.477}, "equal_mean_free_paths": {"r²SCAN": -0.357, "PBEsol": -0.358, "LAK": -0.35, "HSE06": -0.375}, "equal_relaxation_times": {"r²SCAN": -0.452, "PBEsol": -0.453, "LAK": -0.444, "HSE06": -0.472}}, "transverse_magnetoresistance_at_100_T_nm_percent": {"r²SCAN": 0.027, "PBEsol": 0.027, "LAK": 0.027, "HSE06": 0.028}}, "structure_in_r²SCAN": {"conventional_cell": {"lengths_A": [6.0799, 6.0799, 4.9665], "angles_deg": [90.0, 90.0, 90.0]}, "primitive_vectors_A": [[-3.0399, 3.0399, 2.4833], [3.0399, -3.0399, 2.4833], [3.0399, 3.0399, -2.4833]], "fractional_sites": [["Ta", 0.6614, 0.1614, 0.8228], ["Ta", 0.3386, 0.8386, 0.1772], ["Ta", 0.1614, 0.3386, 0.5], ["Ta", 0.8386, 0.6614, 0.5], ["Co", 0.25, 0.25, 0.0], ["Co", 0.75, 0.75, 0.0]]}, "notes_on_the_results": {"doubts": ["In HSE06 the program warned of a possible lower state, with a gap or unpaired spins, though true metals can get that warning too. None was searched for.", "In r²SCAN its bands' parts of the mean Hall coefficient for equal paths nearly cancel, so unequal scattering could change even its sign."]}, "run_times": ["r²SCAN relaxation of the crystal, with a search for lower electronic states, in our DFT code (6 atoms): 447 s on 32 vCPUs (AMD EPYC 9755).", "r²SCAN Fermi sheets at 295 K, with their orbits in a magnetic field, in our DFT code, in which at least one calculation stopped for want of memory: 43 s on 16 vCPUs (AMD EPYC).", "r²SCAN Fermi sheets at 295 K, with their orbits in a magnetic field, in our DFT code (6 atoms): 72 s on 16 vCPUs (AMD EPYC).", "r²SCAN Fermi sheets at 0 K, with their orbits in a magnetic field, in our DFT code, 2 runs (6 atoms): 50 to 114 s each on 16 vCPUs (AMD EPYC 9755, Intel Xeon).", "PBEsol Fermi sheets at 295 K, with their orbits in a magnetic field, in our DFT code, in which at least one calculation stopped for want of memory: 69 s on 16 vCPUs (AMD EPYC 9755).", "PBEsol Fermi sheets at 295 K, with their orbits in a magnetic field, in our DFT code (6 atoms): 273 s on 16 vCPUs (Intel Xeon).", "LAK Fermi sheets at 295 K, with their orbits in a magnetic field, in our DFT code, in which at least one calculation stopped for want of memory: 78 s on 16 vCPUs (Intel Xeon).", "LAK Fermi sheets at 295 K, with their orbits in a magnetic field, in our DFT code (6 atoms): 49 s on 16 vCPUs (AMD EPYC 9R45).", "HSE06 Fermi sheets at 295 K, with their orbits in a magnetic field, in our DFT code, in which at least one calculation stopped for want of memory: 99 s on 16 vCPUs (AMD EPYC 9R45).", "HSE06 Fermi sheets at 295 K, with their orbits in a magnetic field, in our DFT code (6 atoms): 136 s on 16 vCPUs (Intel Xeon).", "r²SCAN with spin–orbit coupling Fermi sheets at 295 K, with their orbits in a magnetic field, in our DFT code, in which at least one calculation stopped for want of memory: 101 s on 16 vCPUs (AMD EPYC).", "r²SCAN with spin–orbit coupling Fermi sheets at 295 K, with their orbits in a magnetic field, in our DFT code (6 atoms): 44 s on 16 vCPUs (AMD EPYC 9R45).", "r²SCAN phonons and their Hall coefficient, in our DFT code (6 atoms): 2,379 s on 32 vCPUs (AMD EPYC).", "r²SCAN Fermi sheets at 295 K, for the sum over their triangles, in our DFT code (6 atoms): 113 s on 16 vCPUs (Intel Xeon).", "PBEsol Fermi sheets at 295 K, for the sum over their triangles, in our DFT code (6 atoms): 41 s on 16 vCPUs (AMD EPYC).", "LAK Fermi sheets at 295 K, for the sum over their triangles, in our DFT code (6 atoms): 47 s on 16 vCPUs (AMD EPYC).", "HSE06 Fermi sheets at 295 K, for the sum over their triangles, in our DFT code (6 atoms): 111 s on 16 vCPUs (Intel Xeon).", "r²SCAN with spin–orbit coupling Fermi sheets at 295 K, for the sum over their triangles, in our DFT code, 2 runs (6 atoms): 72 to 310 s each on 16 vCPUs (AMD EPYC)."]}